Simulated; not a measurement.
{"formula": "Ta3Mo2Pt", "space_group": "P4/mmm", "property": "orbital make-up of the electronic states", "method": {"name": "r²SCAN, with Löwdin's projections of the states", "program": "our DFT code", "known_error": "In our tests on 61 crystals, our DFT code and VASP agreed within 0.05 eV on a centre and 1 point on a share nine times in ten, but another choice of orbitals often changes a share by 10 to 60% of itself, and typically moves a centre by 0.1 eV, or by 0.3 for an early metal's d and 0.7 for a metal's p."}, "notes": ["Our DFT code projects the states on free atoms' orbitals, made orthogonal by Löwdin's method, and our own script averages over energy, so counts and shares are approximate.", "A shell's centre is the mean energy of the middle 80% of its filled states, over all its element's atoms, and its marks are the means around their 10% and 90% points. Its count includes its share of the bonds, so a formally empty shell has one too.", "Energies are from the Fermi level, and states are counted down to −12 eV, or −17 for Ta 5d and Mo 4d. A shell may have gaps between its marks, so its centre is a mean and needn't be a level. Weight in a distant band can pull a mark far out, and the centre too.", "Densities of states are of both spins, and are converged to about 5%, except beside narrow peaks and in dips. Those at the Fermi level are averaged over about 0.1 eV, so beside a steep edge they take in its tail.", "The rest of the states lies in shells that aren't named, such as most elements' outer s, or in no orbital, as between the atoms. Most metals' empty p shells aren't projected on, so their neighbours' counts and shares take in part of that weight.", "These states are calculated without spin–orbit coupling, which would split Pt 5d and Ta 5d."], "values": {"filled_shells": {"Ta 5d": {"electrons_per_atom": 3.8, "centre_eV": -2.66, "lower_mark_eV": -5.2, "upper_mark_eV": -0.8}, "Mo 4d": {"electrons_per_atom": 5.4, "centre_eV": -2.27, "lower_mark_eV": -4.3, "upper_mark_eV": -0.7}, "Pt 5d": {"electrons_per_atom": 8.8, "centre_eV": -4.48, "lower_mark_eV": -5.9, "upper_mark_eV": -2.0}}, "states_at_the_fermi_level_per_eV_per_atom": 0.58, "mean_states_per_eV_per_atom_in_ranges_from_the_fermi_level": {"−1.5 to 0 eV": 0.84, "−0.3 to 0 eV": 0.6, "0 to 0.3 eV": 0.66, "0 to 1.5 eV": 0.62}, "shares_at_the_fermi_level_percent": {"Ta 5d": 47, "Mo 4d": 24, "Pt 5d": 10, "the rest": 19}, "states_at_the_fermi_level_per_eV_per_atom_of_its_element": {"Ta 5d": 0.54, "Mo 4d": 0.41, "Pt 5d": 0.36}}, "structure": {"cell": {"a": 3.251, "c": 9.472}, "sites": [["Ta", "1a", 0, 0, 0], ["Ta", "2g", 0, 0, 0.3271], ["Mo", "2h", 0.5, 0.5, 0.1713], ["Pt", "1d", 0.5, 0.5, 0.5]], "relaxed_in": "r²SCAN", "starting_structure": "a calculated one from the Alexandria database"}, "ground_state": {"method": "r²SCAN", "program": "our DFT code", "energy_above_hull_meV_per_atom": 45, "magnetic_order": "none"}, "notes_on_the_results": {"notes": ["Within 1.5 eV of the Fermi level the density of states, per eV and atom and averaged over about 0.1 eV, is highest (1.27) at the lower end of that range. Within 1.5 eV of the Fermi level it is lowest (0.33) at +1.15 eV."]}, "run_times": {"this_property": ["Our DFT code, r²SCAN single point with density of states (6 atoms, 484 k-points, 2,800-point k-mesh for the density of states): 61 s on 4 vCPUs (Intel Xeon)."]}}